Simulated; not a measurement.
{"formula": "Y3Pd2Cu4", "space_group": "C2/m", "property": "relaxed structure and formation energy", "method": {"name": "r²SCAN", "program": "dft", "known_error": "On alloys and other crystals with few anions or none in our tests, it missed measured formation enthalpies by 0.05 eV per atom and volumes by 1.5% on average. Its competing phases and elements may have used any of our builds. Put on one zero, their energies agreed within 0.13 meV per atom in nine of ten, but about one magnetic run in fifty ended in another state."}, "notes": ["A learned potential took the relaxation's first steps, and DFT finished it. No distortion of lower symmetry was looked for, except any that an order of spins or orbitals brings, so the crystal may be unstable against one.", "The hull is built from a list of measured and predicted phases of these elements, in the same method. Most of those were relaxed by a learned potential and then loosely by DFT, which in a few left the potential's cell as it was.", "In our tests the cohesive energies of 22 transition metals missed by 0.4 eV per atom on average, and a compound carries its elements' errors in proportion.", "The states at the Fermi level are averaged over about 0.1 eV.", "A label such as Y1 counts that element's sites, in the structure's order.", "The formation energy is relative to hcp Y (ferromagnetic in r²SCAN, unlike the real metal; the moments lower that metal by about 40 meV per Y atom), fcc Pd (ferromagnetic in r²SCAN, unlike the real metal; the moments lower that metal by about 10 meV per Pd atom) and fcc Cu.", "Our list of phases has no other structure of this formula, so none was compared."], "values": {"formation_energy_eV_per_atom": -0.463, "energy_above_hull_meV_per_atom": 59, "cohesive_energy_eV_per_atom": 4.48, "band_gap_eV": 0.0, "states_at_fermi_level_per_eV_per_atom": 0.62, "unenhanced_sommerfeld_coefficient_mJ_per_K2_per_mol_of_atoms": 1.46, "density_g_per_cm3": 7.18, "volume_Å3_per_atom": 18.84, "magnetic_order": "none", "dimensions_of_bonding": 3, "is_polar": false, "nearest_neighbours_Å": {"Cu–Cu": 2.37, "Pd–Cu": 2.51, "Y–Pd": 3.0, "Y–Cu": 3.01}, "neighbours": {"Y1": "4 Pd at 3.00 Å, 8 Cu (2 at 3.03, 4 at 3.06 and 2 at 3.10 Å) and 2 Y at 3.58 Å", "Y2": "8 Cu at 3.01 to 3.11 Å, 4 Pd (2 at 3.02, 1 at 3.09 and 1 at 3.13 Å) and 2 Y at 3.58 and 3.59 Å", "Pd": "3 Cu (2 at 2.51 and 1 at 2.53 Å) and 6 Y at 3.00 to 3.13 Å", "Cu1": "1 Cu at 2.37 Å, 2 Pd at 2.51 Å and 6 Y (4 at 3.01, 1 at 3.10 and 1 at 3.11 Å)", "Cu2": "2 Cu at 2.38 Å, 1 Pd at 2.53 Å and 6 Y (2 at 3.03, 2 at 3.06 and 2 at 3.08 Å)"}, "lowest_mixture_of_other_formulas": [{"formula": "YCu5", "space_group": "P6/mmm", "share_of_atoms": 0.444, "formation_energy_eV_per_atom": -0.194, "structure_is_from": "the Materials Project"}, {"formula": "YPd", "space_group": "Cmcm", "share_of_atoms": 0.444, "formation_energy_eV_per_atom": -0.921, "structure_is_from": "the Materials Project"}, {"formula": "YCu2", "space_group": "Imma", "share_of_atoms": 0.111, "formation_energy_eV_per_atom": -0.244, "structure_is_from": "the Materials Project"}], "energy_above_that_mixture_meV_per_atom": 59}, "structure": {"cell": {"a": 10.382, "b": 4.215, "c": 8.294, "beta": 110.84}, "sites": [["Y", "2a", 0, 0, 0], ["Y", "4i", 0.3312, 0, 0.3365], ["Pd", "4i", 0.3895, 0, 0.7286], ["Cu", "4i", 0.05, 0, 0.392], ["Cu", "4i", 0.2755, 0, 0.9517]], "relaxed_in": "r²SCAN", "before_relaxation": {"source": "a calculated one from the Alexandria database", "space_group": "C2/m", "cell": {"a": 10.388, "b": 4.293, "c": 8.349, "beta": 111.47}, "sites": [["Y", "2a", 0, 0, 0], ["Y", "4i", 0.3294, 0, 0.3389], ["Pd", "4i", 0.3924, 0, 0.7301], ["Cu", "4i", 0.0468, 0, 0.3884], ["Cu", "4i", 0.2762, 0, 0.9524]]}}, "notes_on_the_results": {"notes": ["No lower state came from starting with parallel or opposed spins."]}, "run_times": {"relaxation_and_ground_state": ["The learned potential PET-MAD, first guess at the structure, which DFT may not use (9 atoms): 10 s on 4 vCPUs (AMD EPYC).", "r²SCAN single point, 3 runs (9 atoms): from 14 s (240 k-points, light settings) to 15 s (64 k-points, spin-polarised) on 4 vCPUs (AMD EPYC), summing to 43 s.", "r²SCAN single point, 10 runs: from 6 s (9 atoms, 240 k-points, spin-polarised, light settings) to 24 s (18 atoms, 120 k-points, spin-polarised, light settings) on 16 vCPUs (AMD EPYC), summing to 2.4 min.", "r²SCAN relaxation (9 atoms, 240 k-points, 6 steps): 9 s on 16 vCPUs (AMD EPYC).", "r²SCAN single point with band energies (9 atoms, 288 k-points, bands at 390 k-points): 17 s on 16 vCPUs (AMD EPYC).", "Together these used 49 vCPU-minutes."]}}